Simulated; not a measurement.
{"formula": "Pb4Fe3O8Br", "space_group": "P4/mmm", "property": "electronic permittivity and Born charges", "method": {"name": "HSE06 perturbation theory, with the ions held, on the structure from r²SCAN+U (U = 2.5 eV on Fe), in its magnetic order", "program": "dft", "known_error": "In our tests of HSE06 on 15 magnetic insulators, beside four in which it gave no value or didn't finish, the electronic permittivity was typically 6% from the measured one, and no crystal's mean error was much over 10%, except in two compounds of Eu, whose values were 20 and 51% too high."}, "notes": ["The indices and the reflectance, at normal incidence, hold well below the gap and above the vibrations, and the polarisability is by Clausius and Mossotti's relation. A single permittivity is a mean over directions, and the single index and the reflectance follow from the mean electronic permittivity. The principal indices are listed lowest first, and the birefringence is their spread.", "Tensors have x along a and y in the plane of a and b, and a Born tensor is that of the atom at its site's listed position, with a row for each direction of the field. An element's sites are numbered in the structure's order.", "The values leave out spin–orbit coupling.", "The remaining notes are on the crystal's structure and ground state.", "In our tests on oxides, the gap in r²SCAN with a U missed measured ones by 0.5 eV on average, and was about as often too wide as too narrow.", "With spin–orbit coupling a gap in r²SCAN+U is usually too narrow, so it needn't be nearer the real one than the gap without.", "r²SCAN+U can choose the wrong magnetic order, or give one to a crystal that really has none."], "caution": "Some of these results are doubtful; see the notes after them.", "values": {"electronic_permittivity": 6.18, "refractive_index": 2.49, "principal_refractive_indices": [2.456, 2.5, 2.5], "birefringence": 0.043, "reflectance_below_the_gap": 0.182, "electronic_polarisability_Å3_per_formula_unit": 36.6, "electronic_permittivity_tensor": [[6.25, 0, 0], [0, 6.25, 0], [0, 0, 6.03]], "born_charges_e": [{"site": "Pb1", "mean": 3.69, "tensor": [[3.96, 0, 0], [0, 3.96, 0], [0, 0, 3.14]]}, {"site": "Pb2", "mean": 3.47, "tensor": [[3.4, 0, 0], [0, 3.4, 0], [0, 0, 3.6]]}, {"site": "Fe1", "mean": 4.03, "tensor": [[4.25, 0, 0], [0, 4.25, 0], [0, 0, 3.6]]}, {"site": "Fe2", "mean": 3.61, "tensor": [[3.84, 0, 0], [0, 3.84, 0], [0, 0, 3.17]]}, {"site": "O1", "mean": -3.1, "tensor": [[-3.64, 0, 0], [0, -3.24, 0], [0, 0, -2.41]]}, {"site": "O2", "mean": -2.79, "tensor": [[-2.47, 0, 0], [0, -2.47, 0], [0, 0, -3.43]]}, {"site": "O3", "mean": -2.94, "tensor": [[-3.36, 0, 0], [0, -3.14, 0], [0, 0, -2.31]]}, {"site": "Br", "mean": -2.04, "tensor": [[-1.82, 0, 0], [0, -1.82, 0], [0, 0, -2.47]]}]}, "structure": {"cell": {"a": 3.933, "c": 15.661}, "sites": [["Pb", "2g", 0, 0, 0.1131], ["Pb", "2g", 0, 0, 0.3704], ["Fe", "1c", 0.5, 0.5, 0], ["Fe", "2h", 0.5, 0.5, 0.2499], ["O", "2f", 0, 0.5, 0], ["O", "2h", 0.5, 0.5, 0.1311], ["O", "4i", 0, 0.5, 0.2811], ["Br", "1d", 0.5, 0.5, 0.5]], "relaxed_in": "r²SCAN+U (U = 2.5 eV on Fe)", "starting_structure": "a calculated one from the Materials Cloud three-dimensional crystals database, as copied in the data set Massive Atomic Diversity"}, "ground_state": {"method": "r²SCAN+U", "program": "dft", "energy_above_hull_meV_per_atom": 22, "magnetic_order": "antiferromagnetic"}, "notes_on_the_results": {"notes": ["The structure's stability wasn't tested in HSE06. In r²SCAN+U a vibration at Γ is imaginary, at 81i cm⁻¹.", "The remaining notes are on the crystal's structure and ground state.", "In rougher runs, whose k-points may differ, another magnetic order lies only 0.1 meV per Fe above the one that is given, and has a gap in r²SCAN+U that is about 0.3 eV narrower.", "The ground state's band edges weren't searched for again with spin–orbit coupling, so its gap with that may be too wide."]}, "run_times": {"this_property": ["HSE06 single point (32 atoms, 25 k-points, spin-polarised): 3.0 min on 16 vCPUs (Intel Xeon).", "HSE06 DFPT permittivity and Born charges with their ground state (32 atoms, 25 k-points, further k-points of its own for the field's response, spin-polarised): 26 min on 32 vCPUs (Intel Xeon).", "Together these used 15 vCPU-hours."]}}